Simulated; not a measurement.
{"layers_of": "CN", "formula": "CN", "series": "Only the coverage changes.", "face": "γ-TiAl(110)", "about": "Part of a network of reactions for the thermal atomic layer deposition of TiAl on itself. The slab was cut from the crystal at rev-vdW-DF2's lattice (a = 2.808, c = 4.064 Å), and is 8.4 Å thick, with its lowest 57% of atoms held and Al outermost. Its indices are those of the usual four-atom cell, whose a is √2 times that one. In rev-vdW-DF2 it had the lowest surface energy, by only 1 to 3%, of 8 endings of 5 low-index faces that aren't polar, each in its smallest cell, at chemical potentials midway between those of the film's equilibria with its two neighbouring solids. In rev-vdW-DF2's tests of this slab with Cl, CO and an adatom, a finer k-mesh than the energies' moved an energy of adsorption by up to 0.02 eV (1.3%), a wider cell (where the site was the same) by 0.02 eV (1.4%), and more held layers by 0.09 eV (6.0%), where the percentages are of those energies' mean size. The film is taken to be this form of the crystal, though it may grow in another, or be amorphous. The clean slab has no moment in rev-vdW-DF2, but r²SCAN+rVV10 has a magnetic state that is 5 meV an atom lower, which isn't used.", "method": "Plane-wave PAW DFT in our DFT code. rev-vdW-DF2 made the structures and vibrations, from starts that learned potentials proposed, and r²SCAN+rVV10, optB88-vdW and RPBE are single points on those structures. optB88-vdW is close kin to rev-vdW-DF2, so their agreement shows little. RPBE has no dispersion, so it binds large fragments too weakly, to the slab and to each other. A star marks what is adsorbed. Energies are electronic, with no zero-point energy unless they say so. PET-MAD ran with D3 dispersion. The slab is Al48Ti36, with its lowest 48 atoms held, in a cell of 1.37 nm² by 25 Å, with a dipole correction. Its k-mesh is 2×2 shifted for structures and 3×3 for energies, which are extrapolated from a Gaussian smearing of 0.2 eV. Each energy had a search for lower electronic states. rev-vdW-DF2's also tested for a magnet, and the other methods have spin only where it found one. Each layer is the lowest that was found with every copy whole and touching the slab, and with no atom of the slab over about 1.8 Å from its site. It has to repeat with the cell, so an order that doesn't fit is missed. Copies may not come within bonding distance, of about 1.25 single bonds, except by metal, Si or B atoms, or as bare P. Nothing here tests a layer against breaking up, or against a compound of the film.", "known_errors": ["Against 9 binding energies of H, O and small molecules on Ru, Rh and Ir, derived from measurements, the mean absolute error was 0.33 eV (29% of the mean size) in rev-vdW-DF2, 0.49 (43%) in r²SCAN+rVV10, 0.33 (29%) in optB88-vdW and 0.29 (25%) in RPBE. In rev-vdW-DF2, all of them were too strong. RPBE's error is mostly that of NH₃ and two alkanes, which it binds too weakly or not at all. In rev-vdW-DF2, 7 differences between them of over 0.2 eV (0.61 on average) were 25% off, and 100% had the right sign. So rev-vdW-DF2 missed our pass mark (0.2 eV and 25%, with differences under 50% off and 85% right in sign). Trends between faces are barely tested. No measured case had a halogen, a precursor or a large ligand, or was on Mo or a compound.", "Against the 7 densest layers seen in vacuum on Ru and Rh, the mean absolute error was 0.10 of a layer (17% of the mean size) in rev-vdW-DF2, 0.14 (23%) in r²SCAN+rVV10, 0.10 (17%) in optB88-vdW and 0.08 (14%) in RPBE. Ours end where one more molecule binds by under 30 kT, partly at assumed temperatures, and Cl's and Br's were 56% and 31% too dense in rev-vdW-DF2, though slow sticking may limit the measured ones. Against 2 measured falls of binding with coverage on Ru, the mean absolute error was 0.18 eV (41% of the mean size) in rev-vdW-DF2, 0.15 (34%) in r²SCAN+rVV10, 0.18 (40%) in optB88-vdW and 0.07 (16%) in RPBE. So rev-vdW-DF2 met our pass mark (20% in the layers, and 0.2 eV and 50% in the falls). No measured case was of a large ligand, or on Mo or a compound.", "For 42 random fragments and faces, a search twice as long from another seed differed by 0.010 eV a copy on average over 216 counts (4% of their mean change with coverage), and 0.24 at worst, where no atom of the slab had moved by over 0.8 Å. Where one had, it was 0.037 eV a copy on average over 69 counts (11% of their mean change with coverage), and 0.23 at worst.", "In 54 random cases with no spin in the narrower cells, VASP's r²SCAN+rVV10 gave the changes in a copy's mean energy with coverage within 0.011 eV of this program's on average (2.4% of their mean size), and 0.05 eV at worst."], "search": "At each count the learned potential PET-MAD began 64 to 128 relaxations, of ordered and random arrangements and of changes to the lowest. Another learned potential also ranked the lowest, with short anneals. DFT relaxed up to 4 of each count, and a lower one may exist.", "reaction": "CH4(g) + NH3(g) → CN* + 3.5 H2(g)", "how_to_read": "A further copy's energy is the mean for those added since the row before. Structures have z from the clean slab's highest atom. Only the last listed copy vibrates, with everything else still, and it needn't be a typical one.", "clean_face_in_rev-vdW-DF2": {"sides_Å": [[12.19, 0.0], [-4.06, 11.23]], "repeats_of_its_smallest_cell": 12, "work_function_eV": 4.29, "highest_atoms_Å": "Ti 6.10 0.00 -1.32; Ti 2.03 0.00 -1.32; Ti 10.16 0.00 -1.32; Ti 6.09 2.81 -1.32; Ti 2.03 2.81 -1.32; Ti 10.16 2.81 -1.32; Ti 6.09 5.62 -1.32; Ti 2.03 5.62 -1.32; Ti -2.03 5.62 -1.32; Ti 6.09 8.43 -1.32; Ti 2.03 8.43 -1.32; Ti -2.03 8.42 -1.32; Al 8.13 1.40 0.00; Al 4.06 1.40 0.00; Al 0.00 1.40 0.00; Al 8.13 4.21 0.00; Al 4.06 4.21 0.00; Al 0.00 4.21 0.00; Al 8.13 7.02 0.00; Al 4.06 7.02 0.00; Al 0.00 7.02 0.00; Al 8.13 9.83 0.00; Al 4.06 9.83 0.00; Al 0.00 9.83 0.00"}, "layers": [{"copies": 1, "per_nm²": 0.7, "each_further_copy_eV": {"rev-vdW-DF2": 1.34, "r²SCAN+rVV10": 1.69, "optB88-vdW": 1.2, "RPBE": 2.17, "range": "0.97 eV, 61% of their mean size (0.49 eV without RPBE)", "signs": "agree"}, "in_rev-vdW-DF2": {"copies_by_their_bonds": {"C to 1 Al and 2 Ti; N to 1 Al and 2 Ti": 1}, "bonds_to_the_slab_Å": {"C–Al": "1.89", "C–Ti": "2.29 to 2.30", "N–Al": "1.84", "N–Ti": "2.27"}, "mean_bader_charge_e": -2.08, "work_function_eV": 4.21, "largest_move_of_a_slab_atom_Å": 0.56, "the_last_copy's_wavenumbers_cm-1": "202 224 284 359 565 1600", "structure_Å": "C 9.51 4.19 0.45; N 10.76 4.21 0.48"}}, {"copies": 4, "per_nm²": 2.9, "each_further_copy_eV": {"rev-vdW-DF2": 1.17, "r²SCAN+rVV10": 1.46, "optB88-vdW": 1.05, "RPBE": 1.99, "range": "0.94 eV, 66% of their mean size (0.41 eV without RPBE)", "signs": "agree"}, "mean_of_all_copies_eV": {"rev-vdW-DF2": 1.21, "r²SCAN+rVV10": 1.51, "optB88-vdW": 1.09, "RPBE": 2.03}, "in_rev-vdW-DF2": {"copies_by_their_bonds": {"C to 2 Al and 2 Ti; N to 2 Al and 1 Ti": 2, "C to 1 Al and 2 Ti; N to 1 Al and 2 Ti": 2}, "bonds_to_the_slab_Å": {"C–Al": "1.88 to 2.16", "C–Ti": "2.03 to 2.26", "N–Al": "1.86 to 1.93", "N–Ti": "2.19 to 2.38"}, "to_the_nearest_other_copy_Å": "2.93", "mean_bader_charge_e": -2.41, "work_function_eV": 4.11, "largest_move_of_a_slab_atom_Å": 0.68, "the_last_copy_is_bonded": "C to 1 Al and 2 Ti; N to 1 Al and 2 Ti", "the_last_copy's_wavenumbers_cm-1": "189 225 268 384 573 1550", "structure_Å": "C 6.23 9.76 0.20; N 7.01 8.78 0.73; C 6.59 1.46 0.45; N 5.33 1.51 0.32; C 2.17 4.14 0.20; N 2.95 3.17 0.73; C -1.54 7.07 0.45; N -2.80 7.12 0.32"}}, {"copies": 6, "per_nm²": 4.4, "mean_of_all_copies_eV": {"rev-vdW-DF2": 1.29, "r²SCAN+rVV10": 1.58, "optB88-vdW": 1.14, "RPBE": 2.11}, "in_rev-vdW-DF2": {"copies_by_their_bonds": {"C to 2 Al and 2 Ti; N to 1 Al and 2 Ti": 3, "C to 2 Al and 1 Ti; N to 2 Al and 1 Ti": 2, "C to 2 Al and 1 Ti; N to 1 Al and 2 Ti": 1}, "bonds_to_the_slab_Å": {"C–Al": "1.92 to 2.29", "C–Ti": "2.07 to 2.47", "N–Al": "1.84 to 1.94", "N–Ti": "1.99 to 2.30"}, "to_the_nearest_other_copy_Å": "3.01 to 3.26", "mean_bader_charge_e": -2.77, "work_function_eV": 4.17, "largest_move_of_a_slab_atom_Å": 0.82, "the_last_copy_is_bonded": "C to 2 Al and 2 Ti; N to 1 Al and 2 Ti", "the_last_copy's_wavenumbers_cm-1": "319 379 435 480 557 1229", "structure_Å": "C 9.32 3.66 0.24; N 10.55 4.22 0.29; C 5.41 8.36 0.74; N 6.81 8.37 0.82; C -2.81 11.11 0.68; N -1.41 11.21 0.89; C 6.76 1.98 0.33; N 5.55 1.36 0.36; C 1.23 9.31 0.13; N 2.52 9.73 0.22; C -1.35 7.71 0.41; N -2.63 7.23 0.32"}}, {"copies": 8, "per_nm²": 5.8, "mean_of_all_copies_eV": {"rev-vdW-DF2": 1.4, "r²SCAN+rVV10": 1.66, "optB88-vdW": 1.25, "RPBE": 2.21}, "in_rev-vdW-DF2": {"copies_by_their_bonds": {"C to 2 Al and 2 Ti; N to 1 Al and 2 Ti": 4, "C to 2 Al and 1 Ti; N to 2 Al and 1 Ti": 4}, "bonds_to_the_slab_Å": {"C–Al": "1.90 to 2.30", "C–Ti": "2.05 to 2.60", "N–Al": "1.82 to 1.91", "N–Ti": "2.02 to 2.33"}, "to_the_nearest_other_copy_Å": "2.96 to 3.09", "mean_bader_charge_e": -2.87, "work_function_eV": 4.31, "largest_move_of_a_slab_atom_Å": 0.82, "the_last_copy_is_bonded": "C to 2 Al and 2 Ti; N to 1 Al and 2 Ti", "the_last_copy's_wavenumbers_cm-1": "300 372 422 492 570 1219", "structure_Å": "C 9.38 3.64 0.18; N 10.64 4.13 0.20; C 5.35 8.37 0.77; N 6.74 8.37 0.85; C -2.79 10.84 0.59; N -1.44 11.03 0.90; C 6.77 1.99 0.35; N 5.48 1.49 0.38; C 1.28 2.75 0.77; N 2.68 2.75 0.85; C 1.25 9.25 0.18; N 2.51 9.75 0.20; C 5.34 5.22 0.59; N 6.69 5.42 0.90; C -1.36 7.60 0.35; N -2.64 7.10 0.38"}}, {"copies": 10, "per_nm²": 7.3, "mean_of_all_copies_eV": {"rev-vdW-DF2": 1.42, "r²SCAN+rVV10": 1.65, "optB88-vdW": 1.27, "RPBE": 2.25}, "in_rev-vdW-DF2": {"copies_by_their_bonds": {"C to 2 Al and 1 Ti; N to 2 Al and 1 Ti": 4, "C to 2 Al and 2 Ti; N to 1 Al and 2 Ti": 3, "C to 2 Al and 1 Ti; N to 1 Al and 2 Ti": 1, "C to 3 Al and 1 Ti; N to 2 Al and 1 Ti": 1, "C to 3 Al and 1 Ti; N to 2 Al and 2 Ti": 1}, "bonds_to_the_slab_Å": {"C–Al": "1.90 to 2.55", "C–Ti": "2.05 to 2.31", "N–Al": "1.81 to 1.95", "N–Ti": "1.99 to 2.44"}, "to_the_nearest_other_copy_Å": "2.84 to 3.12", "mean_bader_charge_e": -2.96, "work_function_eV": 4.37, "largest_move_of_a_slab_atom_Å": 0.83, "the_last_copy_is_bonded": "C to 3 Al and 1 Ti; N to 2 Al and 2 Ti", "the_last_copy's_wavenumbers_cm-1": "329 400 430 529 619 982", "structure_Å": "C 9.35 3.86 -0.04; N 10.66 4.18 0.16; C 5.38 8.38 0.80; N 6.77 8.29 0.88; C -2.78 10.65 0.44; N -1.40 10.95 0.74; C 6.78 1.98 0.43; N 5.50 1.47 0.33; C 1.43 2.71 0.74; N 2.81 2.74 0.86; C 1.43 9.09 0.52; N 2.60 9.79 0.27; C 5.43 5.32 0.75; N 6.79 5.44 0.92; C -1.28 7.61 0.10; N -2.57 7.15 0.33; C 2.62 5.72 0.76; N 1.28 5.68 1.00; C 10.24 -0.02 0.66; N 10.61 1.28 0.19"}}, {"copies": 12, "per_nm²": 8.8, "mean_of_all_copies_eV": {"rev-vdW-DF2": 1.41, "r²SCAN+rVV10": 1.67, "optB88-vdW": 1.26, "RPBE": 2.22}, "in_rev-vdW-DF2": {"copies_by_their_bonds": {"C to 2 Al and 2 Ti; N to 1 Al and 2 Ti": 3, "C to 2 Al and 1 Ti; N to 2 Al and 1 Ti": 2, "C to 2 Al and 2 Ti; N to 2 Al and 2 Ti": 2, "C to 3 Al and 3 Ti; N to 3 Al and 1 Ti": 1, "C to 3 Al and 2 Ti; N to 1 Al and 2 Ti": 1, "C to 1 Al": 1, "C to 1 Al and 2 Ti; N to 2 Al and 2 Ti": 1, "C to 2 Al and 2 Ti; N to 1 Al and 1 Ti": 1}, "bonds_to_the_slab_Å": {"C–Al": "1.89 to 2.38", "C–Ti": "2.05 to 2.44", "N–Al": "1.81 to 2.11", "N–Ti": "1.99 to 2.37"}, "to_the_nearest_other_copy_Å": "2.56 to 3.21", "copies_under_a_slab_atom": 1, "work_function_eV": 4.83, "largest_move_of_a_slab_atom_Å": 1.68, "the_last_copy_is_bonded": "C to 2 Al and 2 Ti; N to 1 Al and 2 Ti", "the_last_copy's_wavenumbers_cm-1": "251 353 429 599 614 1297", "structure_Å": "C 1.24 4.34 0.45; N 2.49 4.04 0.77; C 5.70 8.23 0.83; N 7.10 8.37 0.82; C 5.19 4.62 0.21; N 6.44 5.36 0.95; C -1.22 9.69 0.23; N -2.55 9.55 -0.02; C -1.09 6.55 0.49; N -2.49 6.67 0.28; C 10.79 0.29 0.71; N 9.43 0.08 0.89; C -0.64 4.67 3.34; N -0.74 4.55 4.50; C 1.43 1.33 0.06; N 2.77 1.45 0.13; C 6.65 1.96 0.19; N 5.32 1.61 0.35; C 9.31 3.34 0.31; N 10.70 3.50 0.47; C 1.88 7.00 0.54; N 3.07 6.86 1.00; C 1.45 9.82 0.04; N 2.79 9.83 -0.10"}}, {"copies": 14, "per_nm²": 10.2, "mean_of_all_copies_eV": {"rev-vdW-DF2": 1.5, "r²SCAN+rVV10": 1.77, "optB88-vdW": 1.31, "RPBE": 2.27}, "in_rev-vdW-DF2": {"copies_by_their_bonds": {"C to 2 Al and 1 Ti; N to 2 Al and 1 Ti": 6, "C to 2 Al and 2 Ti; N to 1 Al and 2 Ti": 4, "C to 1 Al; N to 1 Al": 2, "C to 1 Al": 1, "C to 2 Al and 2 Ti; N to 2 Al and 2 Ti": 1}, "bonds_to_the_slab_Å": {"C–Al": "1.89 to 2.30", "C–Ti": "2.09 to 2.53", "N–Al": "1.78 to 2.00", "N–Ti": "1.97 to 2.34"}, "to_the_nearest_other_copy_Å": "2.61 to 3.06", "copies_under_a_slab_atom": 3, "mean_bader_charge_e": -2.37, "work_function_eV": 5.05, "largest_move_of_a_slab_atom_Å": 1.42, "the_last_copy_is_bonded": "C to 1 Al; N to 1 Al", "the_last_copy's_wavenumbers_cm-1": "125 294 307 323 408 2063", "structure_Å": "C -2.92 9.66 -0.42; N -1.48 9.64 -0.26; C 1.11 1.54 -0.36; N 2.45 1.49 -0.05; C -1.40 6.43 0.32; N -2.74 6.71 0.32; C 5.40 8.61 0.78; N 6.73 8.62 0.79; C 6.50 0.06 0.80; N 5.15 0.00 0.77; C 2.53 8.46 0.78; N 1.17 8.41 0.82; C 10.61 0.27 0.87; N 9.23 0.16 0.84; C 3.23 3.97 3.11; N 2.60 3.74 4.06; C 9.28 4.69 2.69; N 10.45 4.76 2.76; C 6.47 2.90 0.85; N 5.12 2.91 0.75; C 5.27 5.77 0.87; N 6.64 5.77 0.89; C 9.17 3.34 0.30; N 10.59 3.43 0.27; C 1.16 4.94 0.23; N 2.48 4.53 0.24; C -1.65 9.96 2.33; N -2.82 10.05 2.36"}}, {"copies": 16, "per_nm²": 11.7, "mean_of_all_copies_eV": {"rev-vdW-DF2": 1.59, "r²SCAN+rVV10": 1.85, "optB88-vdW": 1.41, "RPBE": 2.35}, "in_rev-vdW-DF2": {"copies_by_their_bonds": {"C to 2 Al and 2 Ti; N to 2 Al and 2 Ti": 6, "C to 2 Al; N to 1 Al": 3, "C to 2 Al and 2 Ti; N to 1 Al and 2 Ti": 2, "C to 1 Al": 1, "C to 1 Al; N to 1 Al": 1, "C to 3 Al and 2 Ti; N to 1 Al and 2 Ti": 1, "C to 2 Al and 2 Ti; N to 1 Al and 1 Ti": 1, "C to 2 Al and 1 Ti; N to 2 Al and 1 Ti": 1}, "bonds_to_the_slab_Å": {"C–Al": "1.93 to 2.45", "C–Ti": "1.97 to 2.36", "N–Al": "1.83 to 2.34", "N–Ti": "1.97 to 2.57"}, "to_the_nearest_other_copy_Å": "2.48 to 3.04", "copies_under_a_slab_atom": 4, "mean_bader_charge_e": -2.26, "work_function_eV": 5.16, "largest_move_of_a_slab_atom_Å": 1.75, "the_last_copy_is_bonded": "C to 2 Al and 2 Ti; N to 2 Al and 2 Ti", "the_last_copy's_wavenumbers_cm-1": "318 413 502 575 666 1116", "structure_Å": "C 6.64 3.91 0.33; N 5.22 3.73 0.21; C 1.16 1.57 0.47; N 2.50 1.78 0.11; C 3.97 2.65 2.76; N 3.87 2.97 3.87; C 10.62 1.06 0.61; N 9.29 0.95 0.42; C -1.48 10.56 2.21; N -2.65 10.61 2.30; C -2.86 9.87 -0.38; N -1.42 10.02 -0.38; C 9.52 4.35 0.23; N 9.37 3.35 1.03; C 5.44 9.54 0.39; N 6.80 9.66 0.37; C 1.27 5.43 0.46; N 2.48 4.76 0.34; C 4.17 6.31 2.36; N 4.06 7.44 2.66; C -1.34 6.83 0.16; N -2.70 7.06 0.00; C 5.32 6.70 -0.22; N 6.79 6.85 -0.16; C -0.65 4.19 2.64; N -0.47 3.17 3.23; C 8.11 7.32 2.26; N 8.05 6.16 2.50; C 2.56 9.24 0.48; N 1.20 8.99 0.72; C 6.53 0.91 0.48; N 5.13 0.74 0.39"}}, {"copies": 19, "per_nm²": 13.9, "mean_of_all_copies_eV": {"rev-vdW-DF2": 1.62, "r²SCAN+rVV10": 1.9, "optB88-vdW": 1.46, "RPBE": 2.36}, "in_rev-vdW-DF2": {"copies_by_their_bonds": {"C to 2 Al and 2 Ti; N to 2 Al and 2 Ti": 6, "C to 2 Al and 2 Ti; N to 1 Al and 2 Ti": 5, "C to 2 Al; N to 1 Al": 3, "C to 1 Al": 2, "C to 1 Al; N to 1 Al": 2, "C to 2 Al and 2 Ti; N to 1 Al and 1 Ti": 1}, "bonds_to_the_slab_Å": {"C–Al": "1.93 to 2.45", "C–Ti": "1.96 to 2.34", "N–Al": "1.82 to 2.15", "N–Ti": "2.04 to 2.29"}, "to_the_nearest_other_copy_Å": "2.52 to 3.19", "copies_under_a_slab_atom": 3, "mean_bader_charge_e": -1.92, "work_function_eV": 6.17, "largest_move_of_a_slab_atom_Å": 1.73, "the_last_copy_is_bonded": "C to 2 Al and 2 Ti; N to 1 Al and 2 Ti", "the_last_copy's_wavenumbers_cm-1": "313 412 432 532 570 1342", "structure_Å": "C 8.14 4.83 2.47; N 8.10 3.68 2.68; C -1.35 7.06 0.13; N -2.67 7.06 0.18; C 0.42 6.72 2.36; N 0.47 7.88 2.55; C 2.69 4.19 0.17; N 1.31 4.21 0.16; C 10.64 1.69 0.54; N 9.30 1.72 0.45; C 12.00 0.49 3.47; N 11.99 0.35 4.63; C 1.36 1.38 0.49; N 2.69 1.34 0.51; C 1.30 7.03 -0.31; N 2.76 7.02 -0.28; C 3.82 3.09 2.92; N 3.69 3.37 4.05; C 7.72 8.86 2.07; N 7.88 7.83 2.60; C 3.81 6.78 2.32; N 3.88 7.94 2.49; C 5.41 4.22 0.26; N 6.69 4.25 0.18; C -1.21 9.87 0.38; N -2.50 9.91 0.38; C 5.39 6.86 0.00; N 6.72 6.86 0.07; C 2.82 9.92 0.15; N 1.42 9.89 0.12; C 5.39 1.61 0.26; N 6.74 1.66 0.35; C 6.46 0.07 2.59; N 5.29 -0.01 2.54; C 5.71 9.58 0.20; N 5.42 10.51 1.05; C 10.75 4.34 0.26; N 9.44 4.37 0.15"}}, {"copies": 20, "per_nm²": 14.6, "mean_of_all_copies_eV": {"rev-vdW-DF2": 1.55, "r²SCAN+rVV10": 1.81, "optB88-vdW": 1.38, "RPBE": 2.3}, "in_rev-vdW-DF2": {"copies_by_their_bonds": {"C to 2 Al and 2 Ti; N to 2 Al and 2 Ti": 11, "C to 2 Al; N to 1 Al": 3, "C to 1 Al; N to 1 Al": 2, "C to 1 Al": 2, "C to 1 Al; N to 2 Al": 1, "C to 2 Al and 2 Ti; N to 1 Al and 2 Ti": 1}, "bonds_to_the_slab_Å": {"C–Al": "1.95 to 2.44", "C–Ti": "2.04 to 2.28", "N–Al": "1.92 to 2.19", "N–Ti": "2.01 to 2.27"}, "to_the_nearest_other_copy_Å": "2.57 to 3.20", "copies_under_a_slab_atom": 1, "mean_bader_charge_e": -1.94, "work_function_eV": 6.35, "largest_move_of_a_slab_atom_Å": 1.79, "the_last_copy_is_bonded": "C to 1 Al", "the_last_copy's_wavenumbers_cm-1": "54 62 263 275 379 2181", "structure_Å": "C 8.22 4.21 2.52; N 8.20 3.04 2.62; C -1.34 7.08 -0.02; N -2.71 7.06 0.07; C 0.21 6.70 2.31; N 0.27 7.85 2.55; C 2.69 4.16 0.16; N 1.29 4.15 0.15; C 10.73 1.39 0.14; N 9.31 1.38 0.20; C 10.65 -0.12 2.40; N 9.47 -0.15 2.45; C 1.33 1.29 0.47; N 2.67 1.28 0.50; C 1.34 7.01 -0.24; N 2.81 7.00 -0.29; C 4.01 3.06 2.87; N 4.07 3.36 3.99; C 8.17 8.23 2.85; N 8.19 7.14 2.39; C 3.73 6.79 2.31; N 3.79 7.95 2.49; C 5.49 4.28 0.29; N 6.80 4.29 0.25; C -1.33 9.85 0.40; N -2.66 9.85 0.42; C 5.48 6.90 0.09; N 6.83 6.90 0.13; C 2.83 9.90 0.15; N 1.40 9.87 0.10; C 5.38 1.56 0.21; N 6.75 1.55 0.31; C 6.35 0.02 2.56; N 5.18 -0.04 2.53; C 6.86 9.72 0.00; N 5.48 9.66 0.04; C 10.80 4.28 0.05; N 9.41 4.32 0.13; C -0.29 3.12 2.67; N -0.51 3.45 3.77"}}], "denser_layers": "With 21 copies PET-MAD's relaxations left no such layer: one of the slab's atoms left its site (22 starts); two copies came within bonding distance (10 starts). DFT didn't try that count. So the last row is where the search ended, and a real layer may saturate before or after it.", "unevenness": "In rev-vdW-DF2 these counts lie above patches of a thinner and a denser layer: 8 (0.39 eV a cell), 10 (0.32 eV a cell), 14 (0.55 eV a cell), 16 (1.42 eV a cell), 19 (1.58 eV a cell). Either the copies gather into islands, or the denser layer rebuilds the face, or the cell or the search missed a lower arrangement.", "lower_structures": ["In rev-vdW-DF2, with 14 in the cell, a start in which one of the slab's atoms left its site ended 0.46 eV a cell lower, so that layer is at best metastable.", "In rev-vdW-DF2, with 19 in the cell, a start in which one of the slab's atoms left its site ended 2.50 eV a cell lower, so that layer is at best metastable.", "In rev-vdW-DF2, with 20 in the cell, a start in which one of the slab's atoms left its site ended 0.35 eV a cell lower, so that layer is at best metastable."], "whether_the_methods_agree_on_further_copies": {"margin_eV": 0.05, "on_each_member's_sign": {"agree": 2, "disagree": 0}, "on_each_pair's_order": {"agree": 1, "disagree": 0}}, "doubts": ["Some of these results are doubtful; see the notes after them."], "notes_on_the_results": {"doubts": ["With 6, 8, 10, 12, 14, 16, 19, 20 in the cell, atoms of the slab move by up to 1.8 Å, which the listed structures don't show. So those energies include a lifting of atoms or a rebuilding of the face, which wasn't searched for itself. They can lie several eV a cell above the lowest, so no further copy's energy is listed between such a row and the next."]}, "run_times": ["a search for a fragment's layers with the learned potential PET-MAD (132 atoms): 9,392 s on 16 vCPUs (AMD EPYC).", "anneals by molecular dynamics, and relaxations with a learned potential, and not DFT, 10 runs (86 to 124 atoms): 102 to 139 s each on one shared H100.", "relaxations with a learned potential, and not DFT, 10 runs (86 to 124 atoms): 1 to 3 s each on one shared H100.", "rev-vdW-DF2 relaxation of a slab in our DFT code, 39 runs (84 to 124 atoms): 24 to 460 s each on 16 vCPUs (AMD EPYC, Intel Xeon).", "rev-vdW-DF2 single point on a slab in our DFT code, with a search for lower electronic states, 12 runs (84 to 124 atoms): 22 to 702 s each on 16 vCPUs (AMD EPYC, Intel Xeon).", "r²SCAN+rVV10 single point on a slab in our DFT code, with a search for lower electronic states, 11 runs (84 to 124 atoms): 85 to 375 s each on 16 vCPUs (AMD EPYC).", "optB88-vdW single point on a slab in our DFT code, with a search for lower electronic states, 11 runs (84 to 124 atoms): 35 to 86 s each on 16 vCPUs (AMD EPYC).", "RPBE single point on a slab in our DFT code, with a search for lower electronic states, 11 runs (84 to 124 atoms): 26 to 68 s each on 16 vCPUs (AMD EPYC).", "rev-vdW-DF2 force constants of an adsorbate by finite differences in our DFT code, 10 runs (86 to 124 atoms): 191 to 340 s each on 16 vCPUs (AMD EPYC)."]}